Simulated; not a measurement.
{"formula": "Li2FeCr(PO4)2", "space_group": "P2_1/m", "property": "effective masses", "method": {"name": "r²SCAN+U without spin–orbit coupling or phonons, as the bare bands' conductivity masses, averaged over each edge's carriers at 300 K", "program": "The DFT code and BoltzTraP2 26.3.1"}, "notes": ["A carrier's mass is the harmonic mean over directions.", "The distance to the next band is the least at one k-point, among the states within 0.1 eV of the edge.", "The moments are held in their order, which a real crystal may have lost at 300 K. Another order, even of nearly the same energy, can halve or double a heavy mass.", "Values are capped at 50 mₑ. A heavier mass is only rough, and the interpolation's noise can make it far too light.", "These masses can depend strongly on the U, and with the same U two codes differed by a quarter in one of our tests. Real carriers in such a crystal may hop as small polarons, which are left out.", "Coordinates of k are in the reciprocal axes of the conventional cell.", "The remaining notes are on the crystal's structure and ground state.", "In our tests on oxides, the gap in r²SCAN with a U missed measured ones by 0.5 eV on average, and was about as often too wide as too narrow.", "r²SCAN+U can choose the wrong magnetic order, or give one to a crystal that really has none."], "caution": "Some of these results are doubtful; see the notes after them.", "structure": {"cell": {"a": 4.71, "b": 5.876, "c": 10.687, "beta": 91.84}, "sites": [["Li", "2a", 0, 0, 0], ["Li", "2d", 0.5, 0, 0.5], ["Fe", "2e", 0.014, 0.25, 0.7204], ["Cr", "2e", 0.5161, 0.25, 0.2255], ["P", "2e", 0.5844, 0.25, 0.9005], ["P", "2e", 0.9232, 0.25, 0.4132], ["O", "2e", 0.2429, 0.25, 0.4194], ["O", "2e", 0.2602, 0.25, 0.8974], ["O", "2e", 0.7188, 0.25, 0.0329], ["O", "2e", 0.7878, 0.25, 0.5422], ["O", "4f", 0.2106, 0.5452, 0.6626], ["O", "4f", 0.2887, 0.54, 0.1688]], "relaxed_in": "r²SCAN+U (U = 2.5 eV on Fe and 1 eV on Cr)", "starting_structure": "a calculated one from the Materials Project"}, "values": {"electron_mass_mₑ": 8.2, "electron_masses_by_direction_mₑ": {"along b": 2.8, "along a": "over 50", "normal to the ab plane": "over 50"}, "electron_density_of_states_mass_mₑ": 13, "effective_density_of_conduction_states_at_300_K_per_cm3": 1.2e+21, "conduction_bottom_at": "near k = (0.24, 0.5, 0.34)", "distance_to_the_next_conduction_band_of_its_spin_eV": 0.48, "hole_mass_mₑ": 20, "hole_masses_by_direction_mₑ": {"along b": 7.8, "at 2° from a": 48, "at 2° from the normal to the ab plane": "over 50"}, "hole_density_of_states_mass_mₑ": 13, "effective_density_of_valence_states_at_300_K_per_cm3": 1.2e+21, "valence_top_at": "zone-boundary point k = (0, 0.5, 0.5)", "distance_to_the_next_valence_band_of_its_spin_eV": 1.08}, "ground_state": {"method": "r²SCAN+U", "program": "dft", "energy_above_hull_meV_per_atom": 43, "magnetic_order": "antiferromagnetic"}, "notes_on_the_results": {"notes": ["The conduction band comes within 0.02 eV of its bottom at the zone-boundary point k = (0, 0.5, 0.5) too.", "Electrons, whose edge lies at a point near k = (0.24, 0.5, 0.34): 2.82 mₑ along b, 92 along a and 3300 normal to the ab plane, with a harmonic mean of 8.21. Their band comes within 0.02 eV of that edge at the zone-boundary point k = (0, 0.5, 0.5), where the gap counts as direct. Their density-of-states mass, with all bands and valleys, is 13.2 mₑ. At the edge's own wavevector, the next band of its spin lies 0.69 eV higher. Among the states within 0.1 eV of the edge, that vertical distance falls to about 0.48 eV.", "Holes, whose edge lies at the zone-boundary point k = (0, 0.5, 0.5): 7.85 mₑ along b, 47.5 at 2° from a and 880 at 2° from the normal to the ab plane, with a harmonic mean of 20.1. Their density-of-states mass, with all bands and valleys, is 13.4 mₑ. At the edge's own wavevector, the next band of its spin lies 1.19 eV lower. Among the states within 0.1 eV of the edge, that vertical distance falls to about 1.08 eV.", "HSE06 puts a band edge in another valley, so the masses may differ from these.", "The gap of these bands, 1.70 eV, is well under HSE06's, 3.55, but HSE06 can overstate the gaps of such compounds, so either may be the nearer.", "The remaining notes are on the crystal's structure and ground state.", "The lowest calculated mixture of competing phases rests on the fitted energy of Fe, with which that metal's compounds are usually off by 0.1 eV for each of its atoms, and seldom by over 0.3. Alloys and other metal-rich compounds of Fe are left out in r²SCAN+U, and one of them might lower the mixture."], "on_the_method": {"known_error": "We have no test on magnets or on bands as narrow as its electrons' and holes', whose masses depend strongly on the functional and the U, and whose real carriers often hop as small polarons."}}, "run_times": {"this_property": ["r²SCAN+U single point with band energies, 6 runs (28 atoms, 140 k-points, spin-polarised): from 62 s (bands at 54 k-points) to 3.3 min (bands at 320 k-points) on 16 vCPUs (Intel Xeon), summing to 12 min.", "BoltzTraP2, band interpolation and Boltzmann transport (28 atoms, 4 bands, 365 irreducible k-points): 3 s on 4 vCPUs (AMD EPYC).", "Together these used 3.1 vCPU-hours."]}}